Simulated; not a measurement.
{"step": "CH2CH* → CH2C* + H*", "face": "θ-CuAl₂(001)", "about": "Part of a network of reactions for the thermal atomic layer deposition of CuAl2 on itself. The slab was cut from the crystal at rev-vdW-DF2's lattice (a = 6.044, c = 4.870 Å), and is 7.1 Å thick, with its lowest 55% of atoms held and Al outermost. In rev-vdW-DF2 it had the lowest surface energy of 29 endings of 9 low-index faces that aren't polar, each in its smallest cell, at chemical potentials midway between those of the film's equilibria with its two neighbouring solids. In rev-vdW-DF2's tests of this slab with Cl, CO and an adatom, a finer k-mesh than the energies' moved an energy of adsorption by up to 0.07 eV (5.8%), a wider cell (where the site was the same) by 0.02 eV (1.8%), and more held layers by 0.10 eV (8.0%), where the percentages are of those energies' mean size. The film is taken to be this form of the crystal, though it may grow in another, or be amorphous.", "method": "Plane-wave PAW DFT in our DFT code. rev-vdW-DF2 made the structures and vibrations, from starts that learned potentials proposed, and r²SCAN+rVV10, optB88-vdW and RPBE are single points on those structures. optB88-vdW is close kin to rev-vdW-DF2, so their agreement shows little, and RPBE has no dispersion, so it binds large fragments too weakly. A star marks what is adsorbed. Each fragment is alone in its cell on a clean face, where a film that grows is crowded and rough. Energies are electronic, with no zero-point energy unless they say so. The slab is Al64Cu24, with its lowest 48 atoms held, in a cell of 1.46 nm² by 22.5 Å, with a dipole correction. Its k-mesh is 3×3 for structures and 3×3 for energies, which are extrapolated from a Gaussian smearing of 0.2 eV. Each energy had a search for lower electronic states. rev-vdW-DF2's also tested for a magnet, and the other methods have spin only where it found one. Wavenumbers are with the slab held still, so by the reduced mass the stretch of a bond to one of its atoms is too low, by up to about half where that atom is much the lighter. Reactants and products are each at their lowest found, and apart, from runs that aren't among those timed here. Atoms count as bonded within 1.22 times the sum of their covalent radii plus 0.1 Å, and hollows of different stacking aren't told apart.", "search": "The learned potential PET-MAD began 18 scans and 40 guesses with the bonds half made, and refined the lowest, which it also tried at 24 other places. Another learned potential climbed from 32 copies of the lowest tops. DFT tried 1 of the lowest paths, and a lower one may exist. Moves between sites and conformers are taken to be faster than the step. One calculator jumped between all these structures, which is the likely cause of any warning on its trajectory's energy.", "known_errors": ["Against 15 barriers of small molecules on Ru, Rh, Ir and NiAl, derived from measurements (three are those of functionals that match molecular beams, one of them RPBE), the mean absolute error was 0.41 eV (46% of the mean size) in rev-vdW-DF2, 0.50 (55%) in r²SCAN+rVV10, 0.35 (39%) in optB88-vdW and 0.16 (18%) in RPBE. On average rev-vdW-DF2 put the 7 from the gas 0.56 eV (77%) too low, the 5 splittings on the surface 0.29 eV (31%) too low and the 3 recombinations 0.28 eV (22%) too high. In rev-vdW-DF2, 29 differences between them of over 0.2 eV (0.87 on average) were 58% off, and 86% had the right sign. So rev-vdW-DF2 missed our pass mark (0.2 eV and 25%, with differences under 50% off and 85% right in sign). RPBE met it. Trends between faces are barely tested. No measured case had a halogen, a precursor or a large ligand, or was on Mo or a silicide.", "A random 162 steps were searched again on PET-MAD alone, about three times as hard and from another seed. In rev-vdW-DF2 its top was over 0.1 eV lower (about 14% of a typical barrier) in 24, and that much higher in 11. Only 10 of the lower ones were converged saddles that lead to the products, and those were at most 0.5 eV lower.", "As a test of the program alone, VASP made r²SCAN+rVV10 single points on the same structures for 1099 steps of smaller fragments without spin. Its barriers differed from our DFT code's by a mean 0.004 eV (0.6% of their mean size), and by at most 0.03."], "outcome": "The top is a saddle that was converged on DFT's forces, with a negative curvature along its mode. DFT relaxations from its two sides gave the structures before and after it. Those could stop at 0.05 eV/Å, so either may be a shelf and no true minimum.", "top_above_the_reactants_eV": {"rev-vdW-DF2": 1.23, "r²SCAN+rVV10": 1.35, "optB88-vdW": 1.22, "RPBE": 1.26, "range": "0.13 eV, 10% of their mean size (0.13 eV without RPBE)"}, "reaction_energy_eV": {"rev-vdW-DF2": 0.88, "r²SCAN+rVV10": 0.95, "optB88-vdW": 0.83, "RPBE": 0.86, "range": "0.12 eV, 14% of their mean size (0.12 eV without RPBE)", "signs": "agree"}, "rates": {"about": "By transition-state theory, at kT/h over the highest in free energy of the top and the two sides, with no tunnelling, diffusion or count of equivalent paths. Where two fragments meet, a constant is per site, and is to be multiplied by both coverages. The adsorbate's atoms vibrate harmonically on a rigid slab, with imaginary modes and those under 50 cm⁻¹ raised to that, which understates the entropy of what is loosely bound.", "°C": [200, 300, 400], "forward": {"rev-vdW-DF2_zero_point_change_to_the_top_eV": -0.17, "rev-vdW-DF2_prefactor_over_the_top_at_300_°C_per_s": "1.4e+13", "log10_rate_constant_per_s": {"rev-vdW-DF2": [1.8, 3.8, 5.3], "r²SCAN+rVV10": [0.5, 2.8, 4.4], "optB88-vdW": [1.8, 3.9, 5.3], "RPBE": [1.4, 3.5, 5.0], "range": [1.3, 1.1, 0.9], "range_without_RPBE": [1.3, 1.1, 0.9]}}, "backward": {"rev-vdW-DF2_zero_point_change_to_the_top_eV": -0.04, "rev-vdW-DF2_prefactor_over_the_top_at_300_°C_per_s": "4.5e+12", "log10_rate_constant_per_s": {"rev-vdW-DF2": [9.3, 9.9, 10.3], "r²SCAN+rVV10": [8.9, 9.5, 10.0], "optB88-vdW": [8.9, 9.6, 10.0], "RPBE": [8.8, 9.5, 10.0], "range": [0.5, 0.4, 0.3], "range_without_RPBE": [0.4, 0.4, 0.3]}}}, "in_rev-vdW-DF2": {"apart": {"CH2CH*": "C to 2 Al; C to 1 Al", "CH2C*": "C to 3 Al; C to 1 Al", "H*": "H to 1 Al"}, "along_the_path": {"before": {"eV_against_the_top_on_the_structures_mesh": -1.24, "parting_C1–H2_Å": 1.11, "bonded": "C to 2 Al; C to 1 Al"}, "top": {"eV_against_the_top_on_the_structures_mesh": 0.0, "parting_C1–H2_Å": 1.71, "bonded": "C to 3 Al; H to 1 Al; C to 1 Al"}, "after": {"eV_against_the_top_on_the_structures_mesh": -0.33, "parting_C1–H2_Å": 2.87, "bonded": "C to 3 Al; H to 1 Al; C to 1 Al"}}, "at_the_top": {"bonds_to_the_slab_Å": {"C1–Al(s)": [1.98, 1.98, 2.49], "H2–Al(s)": [1.8], "C3–Al(s)": [2.17]}, "own_bonds_Å": {"C1–C3": 1.43, "C3–H4": 1.1, "C3–H5": 1.1}, "bader_charge_e": -2.26, "bader_charges_e": {"C1": -1.35, "H2": -0.47, "C3": -0.46, "H4": 0.01, "H5": 0.01}, "work_function_eV": {"clean": 4.06, "with_it": 4.08}, "largest_move_of_a_slab_atom_Å": 0.52, "wavenumbers_cm-1": "864i 192 246 364 453 495 579 699 856 1041 1079 1187 1433 2933 2994", "structure_Å": "C1 0.00 0.00 1.23; H2 1.18 1.18 1.57; C3 -0.77 -0.77 2.16; H4 -0.30 -1.58 2.73; H5 -1.59 -0.29 2.72; Al(s) 1.32 -0.88 0.04; Al(s) -1.66 -1.66 0.39; Al(s) -0.87 1.31 0.03; Al(s) 2.12 2.12 0.35"}}, "run_times": ["a search for a fragment's poses with the learned potential PET-MAD (93 atoms): 137 s on 16 vCPUs (AMD EPYC).", "a search for a step's saddles with the learned potential PET-MAD (93 atoms): 351 s on 16 vCPUs (AMD EPYC).", "rev-vdW-DF2 search for a saddle and its ends in our DFT code, with the learned potential PET-MAD choosing the steps (93 atoms): 388 s on 16 vCPUs (AMD EPYC).", "rev-vdW-DF2 relaxation of a slab in our DFT code (88 atoms): 45 s on 16 vCPUs (AMD EPYC).", "rev-vdW-DF2 single point on a slab in our DFT code, with a search for lower electronic states, 3 runs (88 to 93 atoms): 23 to 241 s each on 16 vCPUs (AMD EPYC).", "r²SCAN+rVV10 single point on a slab in our DFT code, with a search for lower electronic states, 2 runs (88 to 93 atoms): 96 to 124 s each on 16 vCPUs (AMD EPYC).", "optB88-vdW single point on a slab in our DFT code, with a search for lower electronic states, 2 runs (88 to 93 atoms): 29 to 41 s each on 16 vCPUs (AMD EPYC).", "RPBE single point on a slab in our DFT code, with a search for lower electronic states, 2 runs (88 to 93 atoms): 28 to 32 s each on 16 vCPUs (AMD EPYC).", "searches for saddles and their ends with a learned potential, and not DFT (93 atoms): 44 s on one shared H100.", "rev-vdW-DF2 force constants of an adsorbate by finite differences in our DFT code (93 atoms): 649 s on 16 vCPUs (AMD EPYC)."]}